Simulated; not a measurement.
{"step": "TaH* → Ta* + H*", "face": "ε-TaN(10-11)", "about": "Part of a network of reactions for the thermal atomic layer deposition of TaN on itself. The slab was cut from the crystal at rev-vdW-DF2's lattice (a = 5.210, c = 2.913 Å), and is 9.2 Å thick, with its lowest 58% of atoms held and N outermost. In rev-vdW-DF2 it had the lowest surface energy of 12 endings with the film's own formula, of 4 low-index faces that aren't polar, each in its smallest cell. In rev-vdW-DF2's tests of this slab with Cl, CO and an adatom, a finer k-mesh than the energies' moved an energy of adsorption by up to 0.02 eV (0.7%), a wider cell (where the site was the same) by 0.006 eV (0.3%), and more held layers by 0.03 eV (1.1%), where the percentages are of those energies' mean size. Vibrations are taken on a rigid slab, so by the reduced mass the stretch of a bond to one of its N, other than H's, can be a quarter or more too low. The film is taken to be this form of the crystal, though it may grow in another, or be amorphous.", "method": "Plane-wave PAW DFT in our DFT code. rev-vdW-DF2 made the structures and vibrations, from starts that learned potentials proposed, and r²SCAN+rVV10, optB88-vdW and RPBE are single points on those structures. optB88-vdW is close kin to rev-vdW-DF2, so their agreement shows little, and RPBE has no dispersion, so it binds large fragments too weakly. A star marks what is adsorbed. Each fragment is alone in its cell on a clean face, where a film that grows is crowded and rough. Energies are electronic, with no zero-point energy unless they say so. The slab is Ta48N48, with its lowest 56 atoms held, in a cell of 1.12 nm² by 25 Å, with a dipole correction. Its k-mesh is 2×2 shifted for structures and 3×3 shifted for energies, which are extrapolated from a Gaussian smearing of 0.2 eV. Each energy had a search for lower electronic states. rev-vdW-DF2's also tested for a magnet, and the other methods have spin only where it found one. Wavenumbers are with the slab held still, so by the reduced mass the stretch of a bond to one of its atoms is too low, by up to about half where that atom is much the lighter. Reactants and products are each at their lowest found, and apart, from runs that aren't among those timed here. Atoms count as bonded within 1.22 times the sum of their covalent radii plus 0.1 Å, and hollows of different stacking aren't told apart.", "search": "The learned potential PET-MAD began 18 scans and 40 guesses with the bonds half made, and refined the lowest, which it also tried at 24 other places. Another learned potential climbed from 32 copies of the lowest tops. DFT tried 3 of the lowest paths, and a lower one may exist. Moves between sites and conformers are taken to be faster than the step. One calculator jumped between all these structures, which is the likely cause of any warning on its trajectory's energy.", "known_errors": ["Against 15 barriers of small molecules on Ru, Rh, Ir and NiAl, derived from measurements (three are those of functionals that match molecular beams, one of them RPBE), the mean absolute error was 0.41 eV (46% of the mean size) in rev-vdW-DF2, 0.50 (55%) in r²SCAN+rVV10, 0.35 (39%) in optB88-vdW and 0.16 (18%) in RPBE. On average rev-vdW-DF2 put the 7 from the gas 0.56 eV (77%) too low, the 5 splittings on the surface 0.29 eV (31%) too low and the 3 recombinations 0.28 eV (22%) too high. In rev-vdW-DF2, 29 differences between them of over 0.2 eV (0.87 on average) were 58% off, and 86% had the right sign. So rev-vdW-DF2 missed our pass mark (0.2 eV and 25%, with differences under 50% off and 85% right in sign). RPBE met it. Trends between faces are barely tested. No measured case had a halogen, a precursor or a large ligand, or was on Mo or a silicide.", "In all 26 whole reactions that were checked against tabulated enthalpies (of metal halides, carbonyls and RuO₄), all four methods put the way from the gaseous precursor to the film too far uphill, by a mean 1.6 to 1.9 eV a molecule (47% to 57% of the mean size). Their spread doesn't show this error, and how it's shared among the steps is unknown.", "A random 162 steps were searched again on PET-MAD alone, about three times as hard and from another seed. In rev-vdW-DF2 its top was over 0.1 eV lower (about 14% of a typical barrier) in 24, and that much higher in 11. Only 10 of the lower ones were converged saddles that lead to the products, and those were at most 0.5 eV lower.", "As a test of the program alone, VASP made r²SCAN+rVV10 single points on the same structures for 1099 steps of smaller fragments without spin. Its barriers differed from our DFT code's by a mean 0.004 eV (0.6% of their mean size), and by at most 0.03."], "outcome": "The top is a saddle that was converged on DFT's forces, with a negative curvature along its mode. DFT relaxations from its two sides gave the structures before and after it. Those could stop at 0.05 eV/Å, so either may be a shelf and no true minimum.", "top_above_the_reactants_eV": {"rev-vdW-DF2": 0.66, "r²SCAN+rVV10": 0.73, "optB88-vdW": 0.67, "RPBE": 0.69, "range": "0.07 eV, 10% of their mean size (0.07 eV without RPBE)"}, "reaction_energy_eV": {"rev-vdW-DF2": 0.16, "r²SCAN+rVV10": 0.21, "optB88-vdW": 0.17, "RPBE": 0.2, "range": "0.05 eV, 27% of their mean size (0.05 eV without RPBE)", "signs": "agree"}, "rates": {"about": "By transition-state theory, at kT/h over the highest in free energy of the top and the two sides, with no tunnelling, diffusion or count of equivalent paths. Where two fragments meet, a constant is per site, and is to be multiplied by both coverages. The adsorbate's atoms vibrate harmonically on a rigid slab, with imaginary modes and those under 50 cm⁻¹ raised to that, which understates the entropy of what is loosely bound.", "°C": [200, 300, 400], "forward": {"rev-vdW-DF2_zero_point_change_to_the_top_eV": -0.07, "rev-vdW-DF2_prefactor_over_the_top_at_300_°C_per_s": "9.3e+12", "log10_rate_constant_per_s": {"rev-vdW-DF2": [6.6, 7.8, 8.6], "r²SCAN+rVV10": [5.9, 7.2, 8.1], "optB88-vdW": [6.5, 7.7, 8.5], "RPBE": [6.3, 7.5, 8.3], "range": [0.7, 0.6, 0.5], "range_without_RPBE": [0.7, 0.6, 0.5]}}, "backward": {"rev-vdW-DF2_zero_point_change_to_the_top_eV": -0.07, "rev-vdW-DF2_prefactor_over_the_top_at_300_°C_per_s": "9.2e+12", "log10_rate_constant_per_s": {"rev-vdW-DF2": [8.4, 9.2, 9.8], "r²SCAN+rVV10": [8.1, 9.0, 9.6], "optB88-vdW": [8.3, 9.1, 9.8], "RPBE": [8.4, 9.3, 9.9], "range": [0.3, 0.3, 0.3], "range_without_RPBE": [0.3, 0.2, 0.2]}}}, "in_rev-vdW-DF2": {"apart": {"TaH*": "Ta to 2 N and 4 Ta; H to 1 Ta", "Ta*": "Ta to 2 N and 4 Ta", "H*": "H to 2 Ta"}, "along_the_path": {"before": {"eV_against_the_top_on_the_structures_mesh": -0.55, "parting_Ta1–H2_Å": 1.94, "bonded": "Ta to 2 N and 4 Ta; H to 1 Ta"}, "top": {"eV_against_the_top_on_the_structures_mesh": 0.0, "parting_Ta1–H2_Å": 2.77, "bonded": "Ta to 2 N and 4 Ta; H to 2 Ta"}, "after": {"eV_against_the_top_on_the_structures_mesh": -0.02, "parting_Ta1–H2_Å": 3.06, "bonded": "Ta to 2 N and 4 Ta; H to 3 Ta"}}, "at_the_top": {"bonds_to_the_slab_Å": {"Ta1–N(s)": [2.0, 2.02], "Ta1–Ta(s)": [2.78, 2.79, 3.08, 3.2], "H2–Ta(s)": [2.0, 2.16]}, "bader_charge_e": 0.35, "bader_charges_e": {"Ta1": 0.86, "H2": -0.51}, "work_function_eV": {"clean": 4.28, "with_it": 3.81}, "d_band_centre_of_the_bonded_atoms_when_clean_eV": 0.95, "largest_move_of_a_slab_atom_Å": 0.22, "wavenumbers_cm-1": "395i 84 141 189 804 1234", "structure_Å": "Ta1 0.00 0.00 0.91; H2 1.81 2.00 0.29; Ta(s) -1.71 0.14 -1.28; Ta(s) 0.28 2.71 -0.78; Ta(s) 0.29 -2.51 -0.86; N(s) 0.33 0.65 -0.97; Ta(s) 2.40 0.07 -0.49; N(s) -1.21 -1.42 0.19"}}, "run_times": ["a search for a fragment's poses with the learned potential PET-MAD (98 atoms): 224 s on 16 vCPUs (Intel Xeon).", "a search for a step's saddles with the learned potential PET-MAD (98 atoms): 641 s on 16 vCPUs (Intel Xeon).", "rev-vdW-DF2 search for a saddle and its ends in our DFT code, with the learned potential PET-MAD choosing the steps, 2 runs (98 atoms): 596 to 6,031 s each on 16 vCPUs (AMD EPYC, Intel Xeon).", "rev-vdW-DF2 relaxation of a slab in our DFT code (96 atoms): 72 s on 16 vCPUs (AMD EPYC).", "rev-vdW-DF2 single point on a slab in our DFT code, with a search for lower electronic states, 3 runs (96 to 98 atoms): 51 to 1,028 s each on 16 vCPUs (Intel Xeon).", "r²SCAN+rVV10 single point on a slab in our DFT code, with a search for lower electronic states, 2 runs (96 to 98 atoms): 428 to 514 s each on 16 vCPUs (AMD EPYC, Intel Xeon).", "optB88-vdW single point on a slab in our DFT code, with a search for lower electronic states, 2 runs (96 to 98 atoms): 78 to 179 s each on 16 vCPUs (AMD EPYC).", "RPBE single point on a slab in our DFT code, with a search for lower electronic states, 2 runs (96 to 98 atoms): 150 to 153 s each on 16 vCPUs (Intel Xeon).", "searches for saddles and their ends with a learned potential, and not DFT (98 atoms): 15 s on one shared H100.", "rev-vdW-DF2 force constants of an adsorbate by finite differences in our DFT code (98 atoms): 329 s on 16 vCPUs (AMD EPYC)."]}